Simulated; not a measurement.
{"formula": "Ca2MnRhO6", "space_group": "C2/m", "property": "magnetic ordering temperature, exchange couplings and magnons", "method": {"name": "r²SCAN linear response, with a classical Monte Carlo", "program": "The DFT code and UppASD 6.0.2"}, "notes": ["The spins are turned slightly, with all the electrons free to relax, and the energy is mapped on E = −Σ J e·e over pairs of unit vectors, so a positive J favours parallel spins.", "The response leaves out the U with which the crystal was relaxed.", "The Curie–Weiss temperature is much rougher than an ordering temperature, and can have the wrong sign where couplings compete.", "A coupling's neighbours are the number of such pairs that an atom of its first site has, on average.", "An element's sites are numbered as they come in the structure.", "The remaining notes are on the crystal's structure and ground state.", "r²SCAN+U can choose the wrong magnetic order, or give one to a crystal that really has none."], "caution": "Some of these results are doubtful; see the notes after them.", "values": {"curie_temperature_K": 166, "mean_field_temperature_K": 186, "curie_weiss_temperature_K": 186, "model_keeps_the_order": true, "magnon_bandwidth_meV": 35, "spin_wave_stiffness_meV_Å2": 224, "exchange_stiffness_pJ_per_m": 3.3, "mean_spins_with_what_they_induce_μB": {"Mn": 4.0}, "chief_couplings": [{"pair": "Mn–Mn", "distance_Å": 5.35, "neighbours": 8, "J_meV": 1.97}, {"pair": "Mn–Mn", "distance_Å": 5.35, "neighbours": 2, "J_meV": 1.05}, {"pair": "Mn–Mn", "distance_Å": 5.41, "neighbours": 2, "J_meV": 1.11}, {"pair": "Mn–Mn", "distance_Å": 7.54, "neighbours": 2, "J_meV": 2.57}, {"pair": "Mn–Mn", "distance_Å": 7.6, "neighbours": 4, "J_meV": 3.96}, {"pair": "Mn–Mn", "distance_Å": 9.24, "neighbours": 12, "J_meV": {"from": 0.12, "to": 0.17}}, {"pair": "Mn–Mn", "distance_Å": 9.35, "neighbours": 4, "J_meV": 0.14}]}, "structure": {"cell": {"a": 9.292, "b": 5.331, "c": 5.415, "beta": 125.81}, "sites": [["Ca", "4i", 0.2504, 0, 0.7383], ["Mn", "2a", 0, 0, 0], ["Rh", "2d", 0, 0.5, 0.5], ["O", "4i", 0.2434, 0, 0.1512], ["O", "8j", 0.0519, 0.2451, 0.296]], "relaxed_in": "r²SCAN+U (U = 1.7 eV on Mn)", "starting_structure": "a calculated one from the Alexandria database"}, "ground_state": {"method": "r²SCAN+U", "program": "dft", "energy_above_hull_meV_per_atom": 61, "magnetic_order": "ferromagnetic"}, "notes_on_the_results": {"notes": ["An oxide or a halide without a gap is often a false metal, whose couplings can be far from the real crystal's.", "In this calculation it is a metal. The moments on Rh (0.57 μB), O1 (0.11 μB) and O2 (0.12 μB) count as induced, and not as spins. Induced moments are by Hirshfeld's partitioning.", "All of one atom's couplings add up to: Mn +48.1 meV. The model fades them out between 12 and 24 Å, and each sum is of the faded ones, though the chief couplings are given whole.", "In the model this order is stable against every small turn, so no spiral, canting or other order lies lower.", "The magnons are from linear spin-wave theory without anisotropy. Their stiffness is the geometric mean of three principal values that run from 190 to 250 meV Å². The higher magnons would be broadened by the electrons' spin flips.", "The response is on a k-mesh of 900 points, with a smearing of 0.1 eV.", "A metal's distant couplings converge slowly. In our test on 142 metals of up to 16 atoms, by the force theorem, a k-mesh 1.5 times as fine, with the couplings faded out by 36 Å, changed the mean-field temperature by a median 1%. It changed those stiffnesses and magnon speeds that we would give as values by a median 3%, and one in ten by over 14%, and it reversed the order's stability against small turns in 9 of the metals.", "The remaining notes are on the crystal's structure and ground state.", "Another structure of this formula, one from OQMD in space group P2_1/m, lies 25 meV per atom below the crystal.", "The crystal comes out as a metal with its U, which suits insulators: a U favours moments, and an order of charges or orbitals that would open a gap can be missed.", "The ground state leaves out spin–orbit coupling, which is strong on Rh, and can change or remove the moments, and with them the order and any gap."]}, "run_times": {"this_property": ["r²SCAN single point (10 atoms, 5×5×5 k-mesh, spin-polarised, light settings): 47 s on 4 vCPUs (Intel Xeon).", "r²SCAN single point with exchange couplings (10 atoms, 900 k-points, spin-polarised): 9.8 min on 8 vCPUs (Intel Xeon).", "UppASD, classical Heisenberg Monte Carlo temperature scan with the model's ground state and spin waves (1 spin and 273 couplings per cell, supercells of some thousands of spins): 4.0 min on 2 vCPUs (AMD EPYC).", "Together these used 89 vCPU-minutes."]}}